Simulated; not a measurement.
{"formula": "La2Rh4ZnSn3", "space_group": "P-4m2", "property": "optical response and colour of a metal", "method": {"name": "r²SCAN", "program": "dft", "known_error": "In our tests on 21 metals, its reflectance near 633 nm missed the measured one by 4 percentage points in the median, but by 19 to 28 in copper, TiN and AuAl₂, and in an earlier test by 38 in VN."}, "notes": ["The spectrum is that of independent particles, without local fields or spin–orbit coupling. The free electrons' damping isn't calculated, but taken as 0.1 eV. The transitions between bands are smeared by 0.1 eV, and their lifetimes, which would smooth peaks and dips, are left out.", "A reflectance is a flat surface's at normal incidence, and the colour is that of its mirror reflection in daylight. They and ε are means over polarisations. The film is free-standing and has that mean ε, and the sunlight is AM1.5G. The sphere is far smaller than the wavelength, and a value for a range is a mean over photon energy.", "r²SCAN misplaces the f levels of La, so the transitions from or to them are unreliable.", "The lowest plasmon is taken as the first energy at which ε₁ rises through zero with an ε₂ under 2, or under 5 if that zero is sharp. The strongest peak of energy loss can lie far higher. Over 8 eV ε₁ often grazes zero, so the plasmon can be many eV wide, and another zero could have counted. Its energy hasn't been tested against measurement."], "values": {"unscreened_plasma_energy_of_free_electrons_eV": 3.57, "least_unscreened_plasma_energy_over_polarisations_eV": 2.61, "polarisation_of_plasmon_and_onset": "across c", "lowest_plasmon_eV": 13.18, "interband_onset_eV": null, "reflectance_percent": {"450 nm": 54, "550 nm": 53, "633 nm": 52, "650 nm": 52}, "permittivity_at_633_nm": {"ε1": -0.36, "ε2": 18}, "interband_ε2": {"0.5 eV": 67, "0.75 eV": 47, "1 eV": 32, "1.25 eV": 23, "1.5 eV": 17, "2 eV": 18, "3 eV": 8.6, "5 eV": 6.0}, "plasmonic_quality_−ε1/ε2_at_633_nm": 0.02, "colour_CIELAB": {"L*": 78, "a*": 0, "b*": 0, "C*": 0}, "sunlight_absorbed_by_an_opaque_piece_percent": 43, "daylight_through_a_10_nm_film_percent": 27, "width_of_hyperbolic_range_eV": 0.0, "absorption_of_a_small_sphere_in_water_um2_per_um3": {"400 to 700 nm": 20, "700 to 1350 nm": 6.7}, "mean_interband_ε2_from_800_to_2500_nm": 35}, "structure": {"cell": {"a": 4.439, "c": 10.72}, "sites": [["La", "2g", 0, 0.5, 0.2539], ["Rh", "1a", 0, 0, 0], ["Rh", "1b", 0.5, 0.5, 0], ["Rh", "2g", 0, 0.5, 0.6275], ["Zn", "1c", 0.5, 0.5, 0.5], ["Sn", "1d", 0, 0, 0.5], ["Sn", "2g", 0, 0.5, 0.87]], "relaxed_in": "r²SCAN", "starting_structure": "a calculated one from the Alexandria database"}, "ground_state": {"method": "r²SCAN", "program": "dft", "energy_above_hull_meV_per_atom": 27, "magnetic_order": "none"}, "notes_on_the_results": {"notes": ["The free electrons' plasma energy is 3.57 eV (4.0 across c and 2.6 along c). The plasmon is given for light polarised across c, where the crystal conducts best. That polarisation's ε₁ first rises through zero at 1.62 eV, but with an ε₂ of 18 that is too damped to count as a plasmon. The lowest zero that is sharp, or has little loss, is the plasmon at 13.18 eV.", "For light polarised across c, the ε₂ of the transitions between bands is already over 1 at 0.3 eV, the lowest energy that is looked at, so no onset is given. A clear window, in which it stays under 1 just above the plasmon, is looked for only where the plasmon lies under 5 eV.", "At 633 nm, by axis, ε is −1.3 + 20i across c and 1.5 + 15i along c. Depending on the polarisation, it reflects 55% across c and 47% along c, a contrast of 8 points.", "The absorption of a small sphere of it in water has no strong, clear peak between 0.5 and 5 eV, but rises to 73 μm² per μm³ by 5 eV. The sphere's plasmon needs ε₁ near −3.5 and a small ε₂.", "From 5.63 eV to 7.13 eV, ε₁ is negative for one polarisation and positive for another, and that is the widest of several such stretches. But to count as hyperbolic it has to be larger in size than ε₂ in both, and no such range is 0.05 eV wide. Within that stretch it comes nearest at 6.77 eV, where ε is 0.97 + 6.3i across c and −0.88 + 5.6i along c."]}, "run_times": {"this_property": ["r²SCAN single point with independent-particle optics (10 atoms, 294 k-points, 147-point k-mesh for the optics, 180 bands, k·p interpolation between the k-points): 2.0 min on 4 vCPUs (AMD EPYC)."]}}